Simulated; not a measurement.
{"formula": "Cu2GeS3", "space_group": "Cc", "property": "sound speeds, the Debye temperature, and rough estimates of the thermal conductivity", "method": {"name": "Christoffel's equation for sound, starting from the crystal as relaxed in r²SCAN+D4", "program": "dft", "run_in": "r²SCAN+D4", "by_quantity": ["Debye temperature, longitudinal speed of sound, transverse speed of sound: r²SCAN+D4, from the elastic constants"], "in_general": "The elastic constants, from strained cells in the ground state's own method, give the speeds and the Debye temperature. Cahill's model gives the conductivity of a glass, and Slack's formula a rough one for the crystal, with no scattering calculated and the anharmonicity guessed from Poisson's ratio. In our test on 51 measured crystals, with r²SCAN's elastic constants, Slack's was typically off by a factor of 2.6, either way. The ground state's own program gives the stresses. Our own scripts fit the elastic constants to them, and apply the published formulas."}, "structure": {"cell": {"a": 6.394, "b": 11.167, "c": 6.413, "beta": 109.02}, "sites": [["Cu", "4a", 0, 0.0848, 0], ["Cu", "4a", 0.0037, 0.2525, 0.4996], ["Ge", "4a", 0.0198, 0.4125, 0.0189], ["S", "4a", 0.379, 0.0824, 0.1331], ["S", "4a", 0.3802, 0.2474, 0.6261], ["S", "4a", 0.3843, 0.4155, 0.1243]], "relaxed_in": "r²SCAN+D4", "starting_structure": "a calculated one from the Materials Project"}, "values": {"longitudinal_sound_speed_of_a_polycrystal_in_km/s": 5.45, "shear_sound_speed_of_a_polycrystal_in_km/s": 2.86, "Debye_mean_of_the_sound_speeds_in_km/s": 3.17, "highest_sound_speed_in_any_direction_in_km/s": 5.89, "lowest_sound_speed_in_any_direction_in_km/s": 2.25, "acoustic_impedance_of_a_polycrystal_in_MRayl": 24.8, "Debye_temperature_from_the_elastic_constants_in_K": 360, "least_lattice_thermal_conductivity_at_300_K_by_Cahill's_model_in_W/(m_K)": 0.81, "lattice_thermal_conductivity_at_300_K_by_Slack's_formula_in_W/(m_K)": 3.5}, "notes_on_the_results": {"notes": ["Sound, from the elastic constants by the DFT code's r²SCAN+D4: in a polycrystal 5.45 km/s lengthwise and 2.86 in shear, from a bulk modulus of 85.3 GPa, a shear modulus of 37.2 GPa and a density of 4.54 g/cm³. Its acoustic impedance is 24.8 MRayl.", "The three waves' speeds in km/s are 5.76, 3.07 and 2.57 along a; 5.74, 3.34 and 2.25 along b; 5.54, 2.96 and 2.59 along c. Over all directions they range from 2.25 to 5.89.", "Debye temperature: 360 K, from a mean speed of 3.17 km/s, which is over the single crystal's directions and weights the slowest waves most.", "Cahill's model gives 0.81 W/(m K) at 300 K for the conductivity that its lattice would have as a glass, which is roughly the least that it could have.", "Slack's formula gives 3.5 W/(m K) at 300 K, for 12 atoms in the primitive cell and a Grüneisen parameter of 1.83, which is only guessed from Poisson's ratio, 0.31. No scattering of phonons was calculated.", "A scan of these strained cells with the program dftd4 found no sharp step in D4."]}, "run_times": {"this_calculation": ["r²SCAN+D4 relaxation in a fixed cell for the elastic constants, 9 runs (12 atoms, 11×11×11 k-mesh): from 3.3 min (5 steps) to 21 min (6 steps) on 16 vCPUs, summing to 70 min.", "dftd4, D4 dispersion coefficients under strain (12 atoms): 1 s on 4 vCPUs (AMD EPYC).", "Together these used 19 vCPU-hours."]}}